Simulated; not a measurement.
{"formula": "MnFe2Co3Sn6", "space_group": "P2/m", "property": "orbital make-up of the electronic states", "method": {"name": "r²SCAN, with Löwdin's projections of the states", "program": "our DFT code", "known_error": "In our tests on 61 crystals, our DFT code and VASP agreed within 0.05 eV on a centre and 1 point on a share nine times in ten, but another choice of orbitals often changes a share by 10 to 60% of itself, and typically moves a centre by 0.1 eV, or by 0.3 for an early metal's d and 0.7 for a metal's p."}, "notes": ["Our DFT code projects the states on free atoms' orbitals, made orthogonal by Löwdin's method, and our own script averages over energy, so counts and shares are approximate.", "A shell's centre is the mean energy of the middle 80% of its filled states, over all its element's atoms, and its marks are the means around their 10% and 90% points. Its count includes its share of the bonds, so a formally empty shell has one too.", "Energies are from the Fermi level, and states are counted down to −12 eV, or −17 for Sn 5s and Sn 5p. A shell may have gaps between its marks, so its centre is a mean and needn't be a level. Weight in a distant band can pull a mark far out, and the centre too.", "Densities of states are of both spins, and are converged to about 5%, except beside narrow peaks and in dips. Those at the Fermi level are averaged over about 0.1 eV, so beside a steep edge they take in its tail.", "The rest of the states lies in shells that aren't named, such as most elements' outer s, or in no orbital, as between the atoms. Most metals' empty p shells aren't projected on, so their neighbours' counts and shares take in part of that weight.", "These states are calculated without spin–orbit coupling, which would split Sn 5p.", "The remaining notes are on the crystal's structure and ground state.", "r²SCAN puts the magnetic metals Cr, Fe and Co too low in energy beside many of their compounds, so one that has been made can seem unstable, most of all where that element is among its competing phases. r²SCAN puts grey tin, the reference for Sn, about 0.1 eV per atom too far below white tin, the metal (against the real difference in Mehl et al., arXiv:2010.07168). So a metal's formation energy can be about 0.1 eV too high for each Sn atom, as our fit to measured intermetallics also finds, with a wide scatter. That changes its energy above the hull only where elemental Sn is a competing phase.", "r²SCAN can give a metal moments that are too large, or that the real one lacks, and can choose the wrong order."], "caution": "The crystal's structure or ground state is in some doubt; see the notes after the results.", "values": {"filled_shells": {"Mn 3d": {"electrons_per_atom": 5.8, "centre_eV": -2.68, "lower_mark_eV": -4.6, "upper_mark_eV": -0.9}, "Fe 3d": {"electrons_per_atom": 6.8, "centre_eV": -2.91, "lower_mark_eV": -4.6, "upper_mark_eV": -0.9}, "Co 3d": {"electrons_per_atom": 7.9, "centre_eV": -2.25, "lower_mark_eV": -4.0, "upper_mark_eV": -0.8}, "Sn 5s": {"electrons_per_atom": 1.5, "centre_eV": -8.01, "lower_mark_eV": -10.5, "upper_mark_eV": -3.7}, "Sn 5p": {"electrons_per_atom": 2.8, "centre_eV": -3.68, "lower_mark_eV": -7.6, "upper_mark_eV": -1.1}}, "states_at_the_fermi_level_per_eV_per_atom": 0.4, "mean_states_per_eV_per_atom_in_ranges_from_the_fermi_level": {"−1.5 to 0 eV": 0.74, "−0.3 to 0 eV": 0.4, "0 to 0.3 eV": 0.44, "0 to 1.5 eV": 0.73}, "shares_at_the_fermi_level_percent": {"Co 3d": 43, "Sn 5p": 26, "Fe 3d": 17, "Mn 3d": 6, "Sn 5s": 4, "the rest": 4}, "states_at_the_fermi_level_per_eV_per_atom_of_its_element": {"Mn 3d": 0.26, "Fe 3d": 0.41, "Co 3d": 0.68, "Sn 5s": 0.031, "Sn 5p": 0.21}}, "structure": {"cell": {"a": 5.265, "b": 4.438, "c": 9.274, "beta": 89.17}, "sites": [["Mn", "1a", 0, 0, 0], ["Fe", "1d", 0.5, 0, 0], ["Fe", "1g", 0.5, 0, 0.5], ["Co", "1c", 0, 0, 0.5], ["Co", "2m", 0.2512, 0, 0.2384], ["Sn", "2m", 0.2468, 0, 0.7436], ["Sn", "2n", 0.2509, 0.5, 0.4107], ["Sn", "2n", 0.2491, 0.5, 0.0831]], "relaxed_in": "r²SCAN", "starting_structure": "a calculated one, made by putting other elements into a structure from the Materials Project or the Crystallography Open Database and relaxing it with the learned potential PET-OMat"}, "ground_state": {"method": "r²SCAN", "program": "our DFT code", "energy_above_hull_meV_per_atom": 159, "magnetic_order": "antiferromagnetic"}, "notes_on_the_results": {"notes": ["Within 1.5 eV of the Fermi level the density of states, per eV and atom and averaged over about 0.1 eV, is highest (1.29) at the lower end of that range. Within 1.5 eV of the Fermi level it is lowest (0.39) at −0.15 eV.", "The remaining notes are on the crystal's structure and ground state.", "Against the structure on which the magnetic orders were first compared, the lowest one's relaxation strains the crystal by up to 2.2% and shifts atoms by up to 0.11 Å."]}, "run_times": {"this_property": ["Our DFT code, r²SCAN single point with density of states (24 atoms, 112 k-points, 728-point k-mesh for the density of states, spin-polarised): 6.8 min on 16 vCPUs (AMD EPYC)."]}}